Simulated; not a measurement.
{"formula": "La2Pt4AsP3", "space_group": "P-4m2", "property": "relaxed structure and formation energy", "method": {"name": "r²SCAN", "program": "our DFT code", "known_error": "On compounds other than oxides and halides in our tests, it missed measured formation enthalpies by 0.06 eV per atom and volumes by 1.6% on average. Its competing phases and elements may have used any of our builds. Put on one zero, their energies agreed within 0.13 meV per atom in nine of ten, but about one magnetic run in fifty ended in another state."}, "notes": ["A learned potential took the relaxation's first steps, and DFT finished it. No distortion of lower symmetry was looked for, except any that an order of spins or orbitals brings, so the crystal may be unstable against one.", "The values with spin–orbit coupling rest on a further run, with no atom moved. All the others leave it out. In our tests on six compounds, our DFT code and VASP differed by 0.01 eV per atom on average in the coupling's effect on the formation energy.", "The hull is built from a list of measured and predicted phases of these elements, in the same method. Most of those were relaxed by a learned potential and then loosely by DFT, which in a few left the potential's cell as it was.", "In our tests the cohesive energies of 22 transition metals missed by 0.4 eV per atom on average, and a compound carries its elements' errors in proportion.", "The states at the Fermi level are averaged over about 0.1 eV.", "A label such as Pt1 counts that element's sites, in the structure's order.", "Our list of phases has no other structure of this formula, so none was compared."], "values": {"formation_energy_eV_per_atom": -1.093, "energy_above_hull_meV_per_atom": 112, "cohesive_energy_eV_per_atom": 5.45, "band_gap_eV": 0.0, "states_at_fermi_level_per_eV_per_atom": 0.25, "unenhanced_sommerfeld_coefficient_mJ_per_K2_per_mol_of_atoms": 0.59, "density_g_per_cm3": 11.02, "volume_Å3_per_atom": 18.47, "magnetic_order": "none", "formation_energy_with_spin_orbit_eV_per_atom": -1.075, "band_gap_with_spin_orbit_eV": 0.0, "states_at_fermi_level_with_spin_orbit_per_eV_per_atom": 0.27, "dimensions_of_bonding": 3, "is_polar": false, "nearest_neighbours_Å": {"Pt–P": 2.4, "Pt–As": 2.48, "La–Pt": 3.24}, "neighbours": {"La": "9 Pt (4 at 3.24, 4 at 3.35 and 1 at 3.53 Å), 2 As at 3.25 Å and 6 P (2 at 3.25 and 4 at 3.32 Å) [1 more P at 3.59 Å]", "Pt1 and Pt2": "4 P at 2.52 Å, 4 Pt at 3.11 Å and 4 La at 3.24 Å [PtP₄ tetrahedron, angles 104 to 122°]", "Pt3": "3 P (1 at 2.40 and 2 at 2.48 Å), 2 As at 2.48 Å and 5 La (4 at 3.35 and 1 at 3.53 Å) [distorted PtP₃As₂ square pyramid]", "As": "4 Pt at 2.48 Å and 4 La at 3.25 Å", "P1": "4 Pt at 2.48 Å and 4 La at 3.25 Å", "P2": "5 Pt (1 at 2.40 and 4 at 2.52 Å) and 4 La at 3.32 Å"}, "lowest_mixture_of_other_formulas": [{"formula": "La2Pt4P3", "space_group": "I-4m2", "share_of_atoms": 0.6, "formation_energy_eV_per_atom": -1.27, "structure_is_by_analogy": true}, {"formula": "LaPtAs", "space_group": "P6_3/mmc", "share_of_atoms": 0.2, "formation_energy_eV_per_atom": -1.473, "structure_is_by_analogy": true}, {"formula": "PtP2", "space_group": "Pa-3", "share_of_atoms": 0.15, "formation_energy_eV_per_atom": -0.794, "structure_is_from": "the Materials Project"}, {"formula": "PtAs2", "space_group": "Pa-3", "share_of_atoms": 0.05, "formation_energy_eV_per_atom": -0.592, "structure_is_from": "the Materials Project"}], "energy_above_that_mixture_meV_per_atom": 112}, "structure": {"cell": {"a": 4.403, "c": 9.527}, "sites": [["La", "2g", 0, 0.5, 0.2493], ["Pt", "1a", 0, 0, 0], ["Pt", "1b", 0.5, 0.5, 0], ["Pt", "2g", 0, 0.5, 0.6202], ["As", "1c", 0.5, 0.5, 0.5], ["P", "1d", 0, 0, 0.5], ["P", "2g", 0, 0.5, 0.8721]], "relaxed_in": "r²SCAN", "before_relaxation": {"source": "a calculated one from the Alexandria database", "space_group": "P-4m2", "cell": {"a": 4.406, "c": 9.624}, "sites": [["La", "2g", 0, 0.5, 0.2493], ["Pt", "1a", 0, 0, 0], ["Pt", "1b", 0.5, 0.5, 0], ["Pt", "2g", 0, 0.5, 0.6221], ["As", "1c", 0.5, 0.5, 0.5], ["P", "1d", 0, 0, 0.5], ["P", "2g", 0, 0.5, 0.8715]]}}, "notes_on_the_results": {"notes": ["Through its 2 As and 6 P, La shares faces with 4 La and 5 Pt, edges with 4 La and 4 Pt, and corners with 4 La and 12 Pt. Through their 4 P, Pt1 and Pt2 each share edges with 4 La and 4 Pt, and corners with 8 La and 8 Pt (Pt–P–Pt 119 to 122°). Through its 2 As and 3 P, Pt3 shares faces with 5 La, edges with 4 Pt, and corners with 4 La and 8 Pt (Pt–P/As–Pt 119 to 125°).", "The formation energy is relative to double hcp La, fcc Pt, black As (not its usual form) and black P (measured enthalpies usually start from red P or else from white P, which lies higher).", "No lower state came from starting with parallel spins.", "Its electrons could fill whole bands, but these overlap the next by at least 1.88 eV."]}, "run_times": {"relaxation_and_ground_state": ["The learned potential PET-MAD, first guess at the structure, which DFT may not use (10 atoms): 14 s on 4 vCPUs (AMD EPYC).", "Our DFT code, r²SCAN single point, 5 runs (10 atoms): from 21 s (75 k-points, spin-polarised) to 45 s (486 k-points) on 4 vCPUs (Intel Xeon), summing to 2.4 min.", "Our DFT code, r²SCAN relaxation (10 atoms, 196 k-points, 5 steps): 25 s on 4 vCPUs (Intel Xeon).", "Our DFT code, r²SCAN relaxation (10 atoms, 486 k-points, 4 steps): 19 s on 16 vCPUs (Intel Xeon).", "Our DFT code, r²SCAN single point with band energies (10 atoms, 256 k-points, bands at 126 k-points): 13 s on 16 vCPUs (Intel Xeon).", "Our DFT code, r²SCAN single point with density of states (10 atoms, 147 k-points, 1,176-point k-mesh for the density of states): 44 s on 4 vCPUs (Intel Xeon).", "Our DFT code, r²SCAN+SOC single point with density of states (10 atoms, 147 k-points, 1,176-point k-mesh for the density of states): 88 s on 16 vCPUs (Intel Xeon).", "Together these used 47 vCPU-minutes."]}}